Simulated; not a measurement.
{"material": "amorphous As₃₉S₄₀Se₂₁", "nominal_atomic_percent": {"As": 39.0, "S": 40.0, "Se": 21.0}, "how_its_cells_were_made": "A learned potential (a NEP) cooled 6 melts of about 100 atoms (starting temperature 1200 K) at 0.7 K/ps, under 0.3 GPa, and another, PET-MAD, annealed them. VASP, in r²SCAN+rVV10 without spin, then relaxed each glass's atoms and volume at 0 K. The melts were cooled under a load, which was chosen to bring six trial glasses near their measured densities. So fast a quench leaves more disorder than a real glass has, and the composition may really crystallise or unmix.", "cell": "Number 4 of 6. One cell's values scatter about the glass's.", "atoms_in_the_cell": {"As": 40, "S": 41, "Se": 21}, "structure": {"method": "A learned potential's quench, last relaxed in r²SCAN+rVV10 by our DFT code.", "cubic_cell_side_angstrom": 14.145, "positions_angstrom": {"As": [[8.73, 6.28, 10.18], [4.46, 2.61, 10.73], [4.94, 13.94, 14.1], [7.62, 11.0, 4.43], [4.27, 4.63, 13.21], [5.88, 4.12, 2.27], [11.92, 10.97, 1.59], [3.25, 8.49, 2.7], [5.68, 4.9, 8.36], [13.49, 5.98, 11.87], [1.68, 13.28, 1.28], [13.34, 5.23, 1.36], [11.62, 3.32, 13.07], [12.98, 0.6, 8.23], [2.49, 11.81, 11.94], [9.51, 9.97, 10.44], [6.72, 1.89, 5.04], [11.02, 0.51, 11.2], [11.7, 9.35, 7.8], [8.53, 5.28, 6.48], [4.85, 10.4, 3.04], [12.52, 2.45, 3.35], [1.84, 0.07, 11.62], [7.68, 0.22, 2.28], [8.11, 3.71, 14.1], [13.93, 9.93, 4.78], [3.04, 9.3, 9.49], [0.4, 7.33, 7.96], [8.18, 6.61, 1.28], [6.04, 9.55, 8.13], [2.37, 4.6, 7.5], [4.2, 12.78, 7.37], [9.1, 11.89, 7.46], [11.66, 8.75, 13.08], [8.14, 0.03, 12.9], [13.73, 6.47, 4.53], [3.04, 1.52, 6.72], [0.23, 13.99, 4.24], [10.78, 0.9, 6.04], [1.14, 9.06, 14.01]], "S": [[11.03, 1.77, 8.14], [3.7, 5.93, 8.82], [2.27, 2.6, 8.57], [9.61, 5.09, 8.51], [2.02, 0.59, 2.97], [12.79, 3.95, 11.2], [12.42, 4.89, 4.84], [1.3, 7.17, 5.81], [6.55, 5.63, 10.32], [8.63, 8.34, 9.12], [8.3, 2.11, 3.43], [1.56, 9.83, 2.01], [12.43, 8.3, 4.47], [0.8, 6.24, 2.71], [9.73, 11.58, 1.59], [12.17, 13.34, 6.61], [7.19, 5.79, 13.57], [3.85, 7.65, 0.64], [13.9, 3.07, 1.64], [6.61, 6.37, 6.89], [12.19, 1.14, 13.05], [0.6, 5.5, 13.75], [5.59, 0.99, 1.81], [6.52, 6.26, 2.82], [9.86, 12.91, 12.14], [9.55, 4.77, 1.41], [11.48, 6.52, 12.73], [9.03, 10.18, 5.99], [2.1, 11.39, 9.75], [12.33, 7.15, 7.76], [3.69, 12.26, 0.84], [5.06, 0.76, 7.51], [4.6, 12.91, 5.1], [0.41, 5.12, 8.46], [6.06, 9.37, 4.69], [3.81, 9.66, 7.39], [3.31, 11.52, 4.3], [12.6, 0.2, 2.84], [3.33, 9.07, 13.4], [5.6, 2.84, 12.74], [9.11, 0.93, 0.65]], "Se": [[11.94, 9.72, 10.17], [5.03, 3.57, 4.45], [9.32, 9.17, 12.71], [0.39, 11.06, 12.91], [8.0, 2.93, 6.84], [3.62, 4.17, 1.37], [6.85, 11.89, 8.42], [13.78, 10.4, 7.21], [6.86, 12.39, 13.9], [2.52, 3.56, 11.8], [14.06, 2.08, 5.19], [12.67, 13.27, 10.18], [1.86, 13.65, 7.22], [12.14, 11.33, 3.97], [9.44, 3.33, 12.05], [11.68, 8.57, 1.35], [4.1, 0.21, 10.77], [1.99, 0.97, 13.88], [5.26, 9.49, 10.41], [8.59, 9.92, 2.48], [8.72, 13.73, 5.97]]}}, "density": {"method": "The volume that VASP's r²SCAN+rVV10 gave after the learned potential's quench.", "known_error": "It was about 4% under the measured density in 32 chalcogenide glasses and films.", "g_per_cm3": 3.5}, "thermal_conductivity": {"method": "Calculated by the harmonic theory of Allen and Feldman, in r²SCAN+rVV10 without spin, by our plane-wave PAW DFT code. That relaxed the cell's atoms again at its volume, to 0.003 eV/Å, and found its force constants by perturbation theory, at 300 eV and Γ. They were interpolated to 4×4×4 wavevectors, with the long-ranged forces of the Born charges. A mode's diffusivity sums its couplings to the others by the heat flux, and we gave that sum's delta function a Gaussian's standard deviation of 0.5 meV, which is four spacings of the lower half of the modes. The modes have Bose–Einstein statistics, and the structure is frozen at every temperature. Anharmonicity, the long free paths of sound waves, any electrons' heat and a film's interfaces are left out.", "known_error": "It usually reads low, and it failed its check on changes. For about 35 chalcogenide glasses and films at room temperature, it gave a median of about 0.75 of the measured value, and 0.6 to 1.15 for eight in ten. Most bulk selenides read about 0.7, as did Ge₂Sb₂Te₅, the best-measured film, while one laboratory's films and two Te-rich glasses mostly read high. It followed the changes among bulk Ge–Ga–Se glasses, but among like tellurides it did worse than assuming none. Other temperatures are unchecked, and many such glasses soften or crystallise below 600 K.", "at_300_k_w_per_m_k": 0.155, "along_x_y_and_z_at_300_k_w_per_m_k": [0.141, 0.165, 0.16], "by_temperature_w_per_m_k": {"100 K": 0.134, "150 K": 0.145, "200 K": 0.151, "250 K": 0.154, "300 K": 0.155, "400 K": 0.157, "500 K": 0.158, "600 K": 0.159}}, "dielectric_response": {"method": "Perturbation theory in r²SCAN+rVV10 by our DFT code, on one shifted k-point, with the ions' part from the harmonic modes at Γ. One soft mode can dominate that part in a cell.", "known_error": "These weren't checked against measurements, and defect levels in a quenched cell's gap can inflate them. In 99 chalcogenide cells the electronic constant was a median 6% above that of a method in VASP, and the static one 9%. In this cell, the program warned that the k-points may be too few for this response.", "electronic_dielectric_constant": 6.65, "static_dielectric_constant": 9.38, "mean_born_charges_e": {"As": 1.88, "S": -1.26, "Se": -1.12}}, "run_times": ["r²SCAN+rVV10 relaxation, perturbation theory with a field and Allen–Feldman sums in our DFT code (102 atoms): 745 s on 16 vCPUs (AMD EPYC)."]}